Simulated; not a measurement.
{"formula": "Sr4GaNbO8", "space_group": "P2_1/c", "property": "electric field gradients and quadrupole couplings", "method": {"name": "r²SCAN", "program": "dft", "known_error": "In our tests on 74 crystals, 83 quadrupole couplings of various elements lay typically 10% from the measured ones, and within 25% four times in five, though small ones can be far off."}, "notes": ["The gradients are for atoms at rest. Vzz is the tensor's principal value of largest size. A coupling is the size of eQVzz/h, for the isotope's tabulated quadrupole moment Q (Stone, IAEA, INDC(NDS)-0833, 2021). A site's number counts its element's sites in the structure's order.", "The remaining notes are on the crystal's structure and ground state.", "In a wide-gap oxide of Ti, V, Nb, Ta, Mo or W, the gap in r²SCAN is typically 0 to 15% below the measured edge of absorption, by our tests."], "caution": "Some of these results are doubtful; see the notes after them.", "values": {"sites": {"Sr1": {"Vzz_1e21_V_per_m2": -5.31, "asymmetry": 0.57, "isotope": "87Sr", "quadrupole_coupling_size_MHz": 39.2, "highest_NQR_line_MHz": 6.35}, "Sr2": {"Vzz_1e21_V_per_m2": 6.76, "asymmetry": 0.77, "isotope": "87Sr", "quadrupole_coupling_size_MHz": 49.9, "highest_NQR_line_MHz": 7.9}, "Sr3": {"Vzz_1e21_V_per_m2": -7.4, "asymmetry": 0.34, "isotope": "87Sr", "quadrupole_coupling_size_MHz": 54.5, "highest_NQR_line_MHz": 9.01}, "Sr4": {"Vzz_1e21_V_per_m2": -7.25, "asymmetry": 0.45, "isotope": "87Sr", "quadrupole_coupling_size_MHz": 53.4, "highest_NQR_line_MHz": 8.76}, "Ga": {"Vzz_1e21_V_per_m2": 5.46, "asymmetry": 0.85, "Vzz_axis": "towards a neighbouring O", "isotope": "69Ga", "quadrupole_coupling_size_MHz": 22.6, "highest_NQR_line_MHz": 12.6}, "Nb": {"Vzz_1e21_V_per_m2": 2.5, "asymmetry": 0.66, "isotope": "93Nb", "quadrupole_coupling_size_MHz": 19.3, "highest_NQR_line_MHz": 3.11}, "O1": {"Vzz_1e21_V_per_m2": 1.59, "asymmetry": 0.99, "isotope": "17O", "quadrupole_coupling_size_MHz": 0.983, "highest_NQR_line_MHz": 0.26}, "O2": {"Vzz_1e21_V_per_m2": 4.99, "asymmetry": 0.15, "isotope": "17O", "quadrupole_coupling_size_MHz": 3.09, "highest_NQR_line_MHz": 0.922}, "O3": {"Vzz_1e21_V_per_m2": 6.36, "asymmetry": 0.09, "isotope": "17O", "quadrupole_coupling_size_MHz": 3.93, "highest_NQR_line_MHz": 1.18}, "O4": {"Vzz_1e21_V_per_m2": 6.1, "asymmetry": 0.19, "isotope": "17O", "quadrupole_coupling_size_MHz": 3.77, "highest_NQR_line_MHz": 1.12}, "O5": {"Vzz_1e21_V_per_m2": 1.49, "asymmetry": 0.99, "isotope": "17O", "quadrupole_coupling_size_MHz": 0.92, "highest_NQR_line_MHz": 0.244}, "O6": {"Vzz_1e21_V_per_m2": -1.68, "asymmetry": 0.89, "isotope": "17O", "quadrupole_coupling_size_MHz": 1.04, "highest_NQR_line_MHz": 0.28}, "O7": {"Vzz_1e21_V_per_m2": -1.67, "asymmetry": 0.27, "isotope": "17O", "quadrupole_coupling_size_MHz": 1.04, "highest_NQR_line_MHz": 0.306}, "O8": {"Vzz_1e21_V_per_m2": 5.53, "asymmetry": 0.15, "isotope": "17O", "quadrupole_coupling_size_MHz": 3.43, "highest_NQR_line_MHz": 1.02}}}, "structure": {"cell": {"a": 7.213, "b": 5.822, "c": 19.943, "beta": 97.84}, "sites": [["Sr", "4e", 0.0025, 0.2488, 0.3629], ["Sr", "4e", 0.2054, 0.2224, 0.0468], ["Sr", "4e", 0.3591, 0.7156, 0.29], ["Sr", "4e", 0.4722, 0.7473, 0.0993], ["Ga", "4e", 0.2383, 0.7174, 0.9436], ["Nb", "4e", 0.1612, 0.2374, 0.2116], ["O", "4e", 0.0061, -0.0025, 0.2568], ["O", "4e", 0.0463, 0.6981, 0.373], ["O", "4e", 0.1601, 0.6997, 0.5252], ["O", "4e", 0.2538, 0.0979, 0.443], ["O", "4e", 0.2853, 0.0331, 0.6634], ["O", "4e", 0.2995, 0.5113, 0.6805], ["O", "4e", 0.3178, 0.2218, 0.7951], ["O", "4e", 0.4513, 0.6603, 0.4186]], "relaxed_in": "r²SCAN", "starting_structure": "a guess, made by putting other elements into another crystal's structure, and relaxing or resizing it with learned potentials"}, "ground_state": {"method": "r²SCAN", "program": "dft", "energy_above_hull_meV_per_atom": 0, "magnetic_order": "none"}, "notes_on_the_results": {"notes": ["By Löwdin's projections, Ga's p orbital along the axis of Vzz holds 0.45 electrons, and the two across it 0.46 each on average. These counts move charge from anions to cations, so they compare only between sites with like neighbours, and to about 0.03 electron. In our tests an imbalance of under 0.2 electron followed the gradient poorly.", "Where the asymmetry is near 1, Vzz's sign and axis say little."]}, "run_times": {"this_property": ["r²SCAN single point with electric field gradients (56 atoms, 50 k-points): 19 s on 16 vCPUs (AMD EPYC).", "r²SCAN single point (56 atoms, 50 k-points): 55 s on 16 vCPUs (AMD EPYC).", "Together these used 20 vCPU-minutes."]}}